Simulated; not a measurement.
{"formula": "Cs3SrMg2H9", "space_group": "P-3m1", "property": "Bader charges", "method": {"name": "r²SCAN, with Bader's analysis of the density", "program": "our DFT code", "known_error": "In our tests on over 100 crystals, our DFT code's and VASP's mean charges of an element differed by 0.01 e in the median, and by about 0.3 e at most, in perchlorates, where our DFT code's match a calculation with all the electrons."}, "notes": ["A Bader charge is not an oxidation state: in a salt it's usually smaller, and in an alloy it also counts how the atoms share the space.", "Our own script averages the atoms' charges, and gives any maximum of the density on a bond between two like atoms of a non-metal or metalloid to those atoms.", "The remaining notes are on the crystal's structure and ground state.", "The gap in r²SCAN is typically 20 to 30% too narrow, by our tests."], "structure": {"cell": {"a": 6.235, "c": 7.659}, "sites": [["Cs", "1a", 0, 0, 0], ["Cs", "2d", "1/3", "2/3", 0.3246], ["Sr", "1b", 0, 0, 0.5], ["Mg", "2d", "1/3", "2/3", 0.8388], ["H", "3e", 0.5, 0, 0], ["H", "6i", 0.1826, 0.8174, 0.6886]], "relaxed_in": "r²SCAN", "starting_structure": "a calculated one from the Alexandria database"}, "values": {"mean_charges_e": {"Cs": 0.74, "Sr": 1.51, "Mg": 1.65, "H": -0.78}, "mean_basin_volumes_Å3": {"Cs": 33.6, "Sr": 19.6, "Mg": 6.6, "H": 13.8}}, "ground_state": {"method": "r²SCAN", "program": "our DFT code", "energy_above_hull_meV_per_atom": 47, "magnetic_order": "none"}, "run_times": {"this_property": ["Our DFT code, r²SCAN single point with Bader charges (15 atoms, 144 k-points): 13 s on 4 vCPUs (Intel Xeon)."]}}